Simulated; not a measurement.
{"formula": "LiMg14MnO16", "space_group": "Pmmm", "property": "Bader charges", "method": {"name": "r²SCAN+U (U = 1.7 eV on Mn), with Bader's analysis of the density", "program": "our DFT code", "known_error": "In our tests on over 100 crystals, our DFT code's and VASP's mean charges of an element differed by 0.01 e in the median, and by about 0.3 e at most, in perchlorates, where our DFT code's match a calculation with all the electrons."}, "notes": ["Sites are numbered by element in the order of the structure's list, and are given only where an element's atoms differ by 0.05 e or more.", "A Bader charge is not an oxidation state: in a salt it's usually smaller, and in an alloy it also counts how the atoms share the space.", "Our own script averages the atoms' charges, and gives any maximum of the density on a bond between two like atoms of a non-metal or metalloid to those atoms.", "The remaining notes are on the crystal's structure and ground state.", "In our tests on oxides, the gap in r²SCAN with a U missed measured ones by 0.5 eV on average, and was about as often too wide as too narrow.", "r²SCAN+U can choose the wrong magnetic order, or give one to a crystal that really has none."], "caution": "The crystal's structure or ground state is in some doubt; see the notes after the results.", "values": {"mean_charges_e": {"Li": 0.9, "Mg": 1.74, "Mn": 1.78, "O": -1.69}, "charges_of_unlike_sites_e": {"O1": -1.73, "O2": -1.74, "O3": -1.57, "O4": -1.74, "O5": -1.55, "O6": -1.74, "O7": -1.73, "O8": -1.65, "O9": -1.74}, "mean_basin_volumes_Å3": {"Li": 3.0, "Mg": 4.5, "Mn": 7.6, "O": 14.0}}, "structure": {"cell": {"a": 4.206, "b": 8.375, "c": 8.426}, "sites": [["Li", "1a", 0, 0, 0], ["Mg", "1c", 0, 0, 0.5], ["Mg", "1g", 0, 0.5, 0.5], ["Mg", "2o", 0.5, 0.2421, 0], ["Mg", "2p", 0.5, 0.2477, 0.5], ["Mg", "2s", 0.5, 0, 0.2443], ["Mg", "2t", 0.5, 0.5, 0.2523], ["Mg", "4u", 0, 0.2448, 0.2507], ["Mn", "1e", 0, 0.5, 0], ["O", "1b", 0.5, 0, 0], ["O", "1d", 0.5, 0, 0.5], ["O", "1f", 0.5, 0.5, 0], ["O", "1h", 0.5, 0.5, 0.5], ["O", "2m", 0, 0.2715, 0], ["O", "2n", 0, 0.2523, 0.5], ["O", "2q", 0, 0, 0.254], ["O", "2r", 0, 0.5, 0.2495], ["O", "4v", 0.5, 0.2515, 0.2486]], "relaxed_in": "r²SCAN+U (U = 1.7 eV on Mn)", "starting_structure": "a calculated one from the Materials Project"}, "ground_state": {"method": "r²SCAN+U", "program": "our DFT code", "energy_above_hull_meV_per_atom": 14, "magnetic_order": "ferromagnetic", "kind_of_order_is_decided_in_this_method": false}, "notes_on_the_results": {"notes": ["The remaining notes are on the crystal's structure and ground state.", "The magnetic order is undecided, since the lowest states are too close to rank with confidence.", "The gap depends on the order: in r²SCAN+U and on the same k-points, another state, with opposed spins and no net moment, has a gap that is 0.09 eV wider."]}, "run_times": {"this_property": ["Our DFT code, r²SCAN+U single point with Bader charges (32 atoms, 384 k-points, spin-polarised): 1.9 min on 16 vCPUs (Intel Xeon)."]}}